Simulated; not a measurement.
{"formula": "Sr2EuPtO6", "space_group": "P2_1/c", "property": "band gap", "method": {"name": "HSE06, without phonons or spin–orbit coupling", "program": "dft", "known_error": "In our one test on a magnet of a 4d or 5d metal HSE06's gap was about 2 eV wider than the measured one, and in 44 magnetic insulators of 3d metals it missed by 0.7 eV on average."}, "notes": ["The least direct gap is taken within one spin.", "HSE06's band edges were sought on its k-mesh, at points where the ground state's bands lie at or near their edges, and where its own levels pointed to a narrower gap. So a place that symmetry doesn't fix is usually taken from those bands, and is only rough.", "HSE06 with spin–orbit coupling isn't set up here for magnets.", "Spin–orbit coupling, which is left out, splits a partly filled f shell, and may change this gap markedly.", "Coordinates of k are in the reciprocal axes of the conventional cell.", "The remaining notes are on the crystal's structure and ground state.", "r²SCAN can make the volume of a compound of divalent Eu 5% too small. It also binds trivalent Eu too weakly, by about 0.6 eV for each Eu atom beyond its usual error, in our test against measurement.", "The magnetic orders were compared without spin–orbit coupling, which is strong on Pt, and can change which is lowest.", "r²SCAN can give a metal moments that are too large, or that the real one lacks, and can choose the wrong order."], "caution": "Some of these results are doubtful; see the notes after them.", "structure": {"cell": {"a": 5.818, "b": 5.877, "c": 10.043, "beta": 124.98}, "sites": [["Sr", "4e", 0.2612, 0.0399, 0.7513], ["Eu", "2a", 0, 0, 0], ["Pt", "2d", 0.5, 0, 0.5], ["O", "4e", 0.1855, 0.021, 0.267], ["O", "4e", 0.2724, 0.698, 0.0412], ["O", "4e", 0.3493, 0.2271, 0.0443]], "relaxed_in": "r²SCAN", "starting_structure": "a guess, made by putting other elements into another crystal's structure, and relaxing or resizing it with learned potentials"}, "values": {"band_gap_eV": 0.91, "gap_type": "indirect", "valence_top_at": "near k = (0.5, 0.39, 0)", "conduction_bottom_at": "Γ", "least_direct_gap_eV": 0.96, "least_direct_gap_at": "near k = (0.5, 0.39, 0)", "band_gap_with_spin_orbit_eV": null}, "ground_state": {"method": "r²SCAN", "program": "dft", "energy_above_hull_meV_per_atom": 0, "band_gap_eV": 0.0, "band_gap_with_spin_orbit_eV": 0.0, "magnetic_order": "ferrimagnetic"}, "notes_on_the_results": {"notes": ["Both edges belong to the majority spin.", "HSE06 can hold up moments and open a false gap in a compound of a 4d or 5d metal that is really a metal, as many ruthenates and molybdates are.", "The structure was relaxed as a metal's, since r²SCAN leaves it no gap.", "The remaining notes are on the crystal's structure and ground state.", "Its Eu has a moment of about 6 μB, which marks it as trivalent, or nearly so. The real trivalent ion has no moment in its ground state, since its orbital moment, which is left out here, cancels its spin. r²SCAN also puts its one empty majority-spin 4f level at or just above the Fermi level, which closes any real gap or makes it far too narrow.", "r²SCAN puts europium's filled 4f states too high, which often closes a gap, and then makes its magnetic order unreliable. In that functional the crystal's electrons nearly fill whole bands, so the real one may well be a semiconductor."]}, "run_times": {"this_property": ["HSE06 single point with band energies, 4 runs (20 atoms, 60 k-points, spin-polarised): from 2.0 min (bands at 9 k-points) to 7.2 min (bands at 5 k-points) on 16 vCPUs, summing to 16 min.", "PBEsol+U single point, 6 runs (20 atoms, 8 k-points, spin-polarised): 13 to 31 s each on 4 vCPUs, summing to 1.9 min.", "PBEsol+U search for the lowest filling of the orbitals (20 atoms, 8 k-points, spin-polarised, light settings): 2.0 min on 4 vCPUs (AMD EPYC).", "Together these used 4.5 vCPU-hours."]}}